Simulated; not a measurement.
{"formula": "Ba3La7Cr7Ti3O30", "space_group": "P1", "property": "effective masses", "method": {"name": "r²SCAN+U without spin–orbit coupling or phonons, as the bare bands' conductivity masses, averaged over each edge's carriers at 300 K", "program": "The DFT code and BoltzTraP2 26.3.1"}, "notes": ["A carrier's mass is the harmonic mean over directions.", "The distance to the next band is the least at one k-point, among the states within 0.1 eV of the edge.", "A density-of-states mass is that of one band with both spins which would hold as many carriers.", "The moments are held in their order, which a real crystal may have lost at 300 K. Another order, even of nearly the same energy, can halve or double a heavy mass.", "Values are capped at 50 mₑ. A heavier mass is only rough, and the interpolation's noise can make it far too light.", "The calculated cell is nearly 5 copies of a smaller one. That folds the bands, so the next band can be the same one, brought from another wavevector.", "These masses can depend strongly on the U, and with the same U two codes differed by a quarter in one of our tests. Real carriers in such a crystal may hop as small polarons, which are left out.", "The remaining notes are on the crystal's structure and ground state.", "In our tests on oxides, the gap in r²SCAN with a U missed measured ones by 0.5 eV on average, and was about as often too wide as too narrow.", "r²SCAN+U can choose the wrong magnetic order, or give one to a crystal that really has none."], "caution": "Some of these results are doubtful; see the notes after them.", "structure": {"cell": {"a": 5.586, "b": 7.822, "c": 14.61, "alpha": 105.46, "beta": 101.07, "gamma": 90}, "sites": [["Ba", "1a", 0, 0, 0], ["Ba", "1a", -0.0004, 0.5037, 0.9982], ["Ba", "1a", 0.3908, 0.4011, 0.7917], ["La", "1a", 0.2073, 0.7012, 0.3992], ["La", "1a", 0.1917, 0.199, 0.3948], ["La", "1a", 0.3932, 0.895, 0.7951], ["La", "1a", 0.5975, 0.0991, 0.2], ["La", "1a", 0.6023, 0.6045, 0.2025], ["La", "1a", 0.7961, 0.7981, 0.5982], ["La", "1a", 0.7993, 0.3007, 0.5902], ["Cr", "1a", 0.0981, 0.3528, 0.2003], ["Cr", "1a", 0.0984, 0.851, 0.2004], ["Cr", "1a", 0.2958, 0.0477, 0.5939], ["Cr", "1a", 0.2961, 0.5496, 0.5943], ["Cr", "1a", 0.6991, 0.4504, 0.3966], ["Cr", "1a", 0.6996, 0.9501, 0.3977], ["Cr", "1a", 0.8933, 0.6508, 0.794], ["Ti", "1a", 0.4983, 0.7506, 0.9973], ["Ti", "1a", 0.5006, 0.2524, 0.0007], ["Ti", "1a", 0.8939, 0.15, 0.7938], ["O", "1a", 0.0075, 0.4589, 0.4902], ["O", "1a", 0.0669, 0.575, 0.6852], ["O", "1a", 0.0393, 0.6051, 0.2069], ["O", "1a", 0.0719, 0.1139, 0.6879], ["O", "1a", 0.1641, 0.1046, 0.2055], ["O", "1a", 0.1979, 0.2014, 0.8944], ["O", "1a", 0.205, 0.698, 0.8951], ["O", "1a", 0.229, 0.7977, 0.5917], ["O", "1a", 0.3142, 0.7831, 0.1033], ["O", "1a", 0.3652, 0.2968, 0.5908], ["O", "1a", 0.3154, 0.3239, 0.1034], ["O", "1a", 0.3921, 0.4392, 0.3017], ["O", "1a", 0.3963, 0.8657, 0.3006], ["O", "1a", 0.5083, -0.0376, 0.4996], ["O", "1a", 0.4787, 1.0044, 1.003], ["O", "1a", 0.5202, 0.5004, -0.0012], ["O", "1a", 0.5137, 0.5391, 0.5007], ["O", "1a", 0.585, 0.6404, 0.699], ["O", "1a", 0.5888, 0.0623, 0.6985], ["O", "1a", 0.6289, 0.2008, 0.3983], ["O", "1a", 0.6874, 0.1761, 0.8936], ["O", "1a", 0.689, 0.7218, 0.8961], ["O", "1a", 0.7694, 0.6988, 0.3943], ["O", "1a", 0.7886, 0.8178, 0.1019], ["O", "1a", 0.7912, 0.2869, 0.0996], ["O", "1a", 0.8844, 0.3596, 0.2936], ["O", "1a", 0.8654, 0.3921, 0.7901], ["O", "1a", 0.9427, 0.8969, 0.7884], ["O", "1a", 0.89, 0.9379, 0.2961], ["O", "1a", 1.0041, 0.0377, 0.4927]], "relaxed_in": "r²SCAN+U (U = 1 eV on Cr and 1.4 eV on Ti)", "starting_structure": "a calculated one from the Materials Project"}, "values": {"electron_mass_mₑ": 3.0, "electron_masses_by_direction_mₑ": {"along b": 1.3, "along a": 4.6, "normal to the ab plane": "over 50"}, "electron_density_of_states_mass_mₑ": 5.2, "effective_density_of_conduction_states_at_300_K_per_cm3": 3e+20, "distance_to_the_next_conduction_band_of_its_spin_eV": 0.01, "distance_to_the_conduction_bottom_of_the_other_spin_eV": 0.03, "hole_mass_mₑ": 10, "hole_masses_by_direction_mₑ": {"at 2° from a": 6.1, "along b": 10, "normal to the ab plane": 43}, "hole_density_of_states_mass_mₑ": 9.2, "effective_density_of_valence_states_at_300_K_per_cm3": 7e+20, "distance_to_the_next_valence_band_of_its_spin_eV": 0.0, "distance_to_the_valence_top_of_the_other_spin_eV": 0.02}, "ground_state": {"method": "r²SCAN+U", "program": "dft", "energy_above_hull_meV_per_atom": 8, "magnetic_order": "ferrimagnetic", "kind_of_order_is_decided_in_this_method": false}, "notes_on_the_results": {"notes": ["Electrons: 1.27 mₑ along b, 4.63 along a and 580 normal to the ab plane, with a harmonic mean of 2.98. Their density-of-states mass, that of one band with both spins which would hold as many carriers as all their valleys do, is 5.18 mₑ. At the edge's own wavevector, the next band of its spin lies 0.02 eV higher. Among the states within 0.1 eV of the edge, that vertical distance falls to about 0.01 eV. The other spin's edge lies about 0.03 eV higher.", "The remaining notes are on the crystal's structure and ground state.", "The crystal's relaxation moved far from the starting structure.", "The magnetic order is undecided, since the lowest states are too close to rank with confidence."], "on_the_method": {"known_error": "We have no test on magnets or on bands as narrow as its holes', whose masses depend strongly on the functional and the U, and whose real carriers often hop as small polarons."}}, "run_times": {"this_property": ["r²SCAN+U single point with band energies, 10 runs (50 atoms, 80 k-points, spin-polarised): from 2.9 min (bands at 2 k-points) to 11 min (bands at 149 k-points) on 16 vCPUs (Intel Xeon), summing to 80 min.", "BoltzTraP2, band interpolation and Boltzmann transport (50 atoms, 28 bands, 578 irreducible k-points): 9 s on 4 vCPUs (AMD EPYC).", "Together these used 21 vCPU-hours."]}}